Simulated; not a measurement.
{"formula": "Pb2(BO3)Br", "space_group": "P321", "property": "point defect", "of": {"defect": "N on O's site"}, "method": {"name": "DD-RSH-CAM supercell at one k-point, with the atoms held where r²SCAN left them after a search in PBEsol, and corrected for its size", "program": "VASP 6.6.1, with our DFT code for the band gap and the permittivities, and pydefect 0.10.1 for the correction", "known_error": "Four deep acceptors' levels were 0.4 to 1.2 eV deeper than measured."}, "notes": ["Charges from +1 to −1 were calculated, in a supercell of 56 atoms whose images lie 10.0 Å apart. There, at one mean-value k-point, away from Γ, VASP relaxed ten defect structures with PBEsol, and then, with r²SCAN, the best at each charge that the defect held. A relaxation stops, often at its first step in the second functional, once it is predicted to gain under 4 meV more in the first or 8 meV in the second, and that gain is counted. One that runs out of steps may have up to 50 meV left. The size correction (after Kumagai and Oba) uses a static permittivity of 10.9 to 14.5 by axis.", "Only the nearest neighbours are listed, so longer bonds may be left out.", "The remaining notes are on the crystal's structure and ground state.", "The gap in r²SCAN is typically 20 to 30% too narrow, by our tests.", "With spin–orbit coupling a gap in r²SCAN is usually too narrow, so it needn't be nearer the real one than the gap without."], "caution": "Some of these results are doubtful; see the notes after them.", "structure": {"cell": {"a": 4.99, "c": 6.79}, "sites": [["Pb", "2d", "1/3", "2/3", 0.21], ["B", "1a", 0, 0, 0], ["O", "3e", 0.7238, 0, 0], ["Br", "1b", 0, 0, 0.5]], "relaxed_in": "r²SCAN", "starting_structure": "a calculated one from the Open Quantum Materials Database"}, "values": {"host_band_gap_eV": 5.26, "stable_charges": [1, 0, -1], "transition_levels": [{"charges": "+1/0", "above_valence_band_eV": 1.01, "below_conduction_band_eV": 4.24}, {"charges": "0/-1", "above_valence_band_eV": 2.33, "below_conduction_band_eV": 2.93}]}, "ground_state": {"method": "r²SCAN", "program": "our DFT code", "energy_above_hull_meV_per_atom": 0, "magnetic_order": "none"}, "notes_on_the_results": {"notes": ["VASP then ran DD-RSH-CAM on three of the defect's structures and on the perfect cell, with the atoms held. Those are the states that were stable in r²SCAN or might become so, and the hybrid hasn't tested any other charge. The valence-band top is the perfect cell's highest level, moved by r²SCAN's step from its k-point to the true top, and the gap of 5.3 eV is DD-RSH-CAM's by our DFT code. These values leave out spin–orbit coupling, which narrows the ground state's gap by 0.37 eV. DD-RSH-CAM's share of exact exchange falls from 100% at short range to 25% at long range, which is the inverse of the crystal's electronic permittivity, and is half way between at 0.4 Å.", "As the Fermi level rises through the gap, the defect's charge goes from +1 to 0, then −1. (+1/0) lies 1.01 eV above the valence-band top and 4.24 eV below the conduction-band bottom. (0/−1) lies 2.33 eV above the valence-band top and 2.93 eV below the conduction-band bottom.", "Counting from the valence-band top, the study from r²SCAN's energies, in HSE06's gap of 4.3 eV, has (+1/0) at 0.48 eV; (0/−1) at 1.55 eV. That puts (+1/0) 3.81 eV and (0/−1) 2.74 eV below HSE06's conduction-band bottom.", "At a charge of −1, it has 1 B at 1.41 Å and 2 Pb at 2.22 Å, where O had 1 B at 1.38 Å and 2 Pb at 2.31 Å. At a charge of 0, with one unpaired electron and 80% of the atoms' spin on one N, it has 1 B at 1.44 Å, where O had 1 B at 1.38 Å. At a charge of +1, it has 1 B at 1.45 Å and 1 Pb at 2.11 Å, where O had 1 B at 1.38 Å, and lies 0.5 Å off the site, and one Br atom has moved 1.0 Å towards the defect's site.", "At a charge of 0, DD-RSH-CAM leaves a force of 0.8 eV/Å, net of any in the perfect cell, on an atom, so that state might gain up to some tenths of an eV by relaxing.", "In the study in r²SCAN, the last hole at a charge of +1 is bound hardly more deeply, if at all, than one that traps itself in the perfect crystal, which gains 0.38 eV with its self-interaction avoided. So it may belong or pass to the host, and that charge may not be stable. In our tests on nine oxides of Zn, Cd or main-group metals, DD-RSH-CAM's gap was always wider than the measured one, by 0.7 eV on average. So this gap may be too wide, and levels may lie nearer one edge or both than is given."]}, "run_times": {"this_property": ["Our DFT code, r²SCAN DFPT permittivity and Born charges with their ground state (7 atoms, 100 k-points, further k-points of its own for the field's response): 19 s on 4 vCPUs (AMD EPYC).", "Our DFT code, RPA@r²SCAN dielectric matrix at one q-point with its ground state (7 atoms, 9 k-points, 1,314 empty bands, 150 eV screening cutoff): 35 s on 16 vCPUs (Intel Xeon).", "Our DFT code, DD-RSH-CAM single point (7 atoms, 36 k-points): 10 s on 16 vCPUs (AMD EPYC).", "Our DFT code, DD-RSH-CAM's screened stand-in single point with band energies (7 atoms, 36 k-points, bands at 1 k-point): 19 s on 16 vCPUs (AMD EPYC).", "Our DFT code, r²SCAN single point, 2 runs (7 atoms): 6 s (100 k-points) and 17 s (288 k-points) on 4 vCPUs.", "Our DFT code, HSE06 single point with band energies (7 atoms, 36 k-points, bands at 1 k-point): 14 s on 16 vCPUs (AMD EPYC).", "Our DFT code, r²SCAN single point with band energies (7 atoms, 144 k-points, bands at 4 k-points): 11 s on 4 vCPUs (Intel Xeon).", "Our DFT code, r²SCAN DFPT Γ-point phonons, permittivity and Born charges with their ground state (7 atoms, 100 k-points, further k-points of its own for the field's response): 33 s on 16 vCPUs (Intel Xeon).", "pydefect, finite-size charge corrections, 11 runs: 2 to 4 s each on 4 vCPUs (AMD EPYC), summing to 30 s.", "Its runs, timed or not, include those on the perfect crystal, and the semilocal search for the defect's structures."]}}